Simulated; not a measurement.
{"formula": "C2H8BrN", "space_group": "C2/c", "property": "Bader charges", "method": {"name": "r²SCAN+rVV10, with Bader's analysis of the density", "program": "our DFT code", "known_error": "In our tests on over 100 crystals, our DFT code's and VASP's mean charges of an element differed by 0.01 e in the median, and by about 0.3 e at most, in perchlorates, where our DFT code's match a calculation with all the electrons."}, "notes": ["Sites are numbered by element in the order of the structure's list, and are given only where an element's atoms differ by 0.05 e or more.", "A Bader charge is not an oxidation state: in a salt it's usually smaller, and in an alloy it also counts how the atoms share the space.", "Our own script averages the atoms' charges, and gives any maximum of the density on a bond between two like atoms of a non-metal or metalloid to those atoms.", "The remaining notes are on the crystal's structure and ground state.", "In a crystal of molecules, the gap in r²SCAN+rVV10 was typically 35 to 45% narrower than by G₀W₀ in our tests."], "structure": {"cell": {"a": 13.714, "b": 5.362, "c": 13.204, "beta": 93.2}, "sites": [["C", "8f", 0.0669, 0.1734, 0.1373], ["C", "8f", 0.1354, 0.2131, 0.5675], ["H", "8f", -0.0049, 0.0877, 0.1401], ["H", "8f", 0.0632, 0.2978, 0.5661], ["H", "8f", 0.0745, 0.2609, 0.0638], ["H", "8f", 0.0783, 0.3094, 0.1981], ["H", "8f", 0.1465, 0.1195, 0.4959], ["H", "8f", 0.136, 0.1151, 0.719], ["H", "8f", 0.1916, 0.3538, 0.5826], ["H", "8f", 0.2115, 0.0532, 0.1515], ["N", "8f", 0.1419, 0.0249, 0.6498], ["Br", "8f", 0.1333, 0.3396, 0.8615]], "relaxed_in": "r²SCAN+rVV10", "starting_structure": "a measured one from the Crystallography Open Database"}, "values": {"mean_charges_e": {"C": 0.25, "H": 0.17, "N": -1.12, "Br": -0.74}, "charges_of_unlike_sites_e": {"H1": 0.07, "H2": 0.07, "H3": 0.07, "H4": 0.08, "H5": 0.08, "H6": 0.46, "H7": 0.06, "H8": 0.46}, "mean_basin_volumes_Å3": {"C": 9.5, "H": 5.6, "N": 11.4, "Br": 44.8}}, "ground_state": {"method": "r²SCAN+rVV10", "program": "our DFT code", "energy_above_hull_meV_per_atom": 85, "magnetic_order": "none"}, "notes_on_the_results": {"notes": ["The remaining notes are on the crystal's structure and ground state.", "Another structure of this formula, one from the Materials Project in space group P2_1/m, made of separate Br and C₂H₈N groups whose atoms are bonded differently, lies 38 meV per atom below the crystal."]}, "run_times": {"this_property": ["Our DFT code, r²SCAN+rVV10 single point with Bader charges (48 atoms, 80 k-points): 35 s on 16 vCPUs (Intel Xeon)."]}}